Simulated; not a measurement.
{"formula": "Sr2Fe2OSe2F2", "space_group": "I4/mmm", "property": "refractive index and optical absorption", "method": {"name": "r²SCAN by independent particles, moved to HSE06's gap, without excitons, local fields, phonons or spin–orbit coupling", "program": "dft", "known_error": "We have no test on magnets, and in our tests on 54 other crystals with direct gaps over 1.2 eV, it missed the refractive index measured below the gap by 3% on average."}, "notes": ["The onsets share the error of HSE06's gap. In our tests on 44 magnetic insulators of 3d metals, HSE06 missed the measured gap, mostly an edge of absorption, by 0.7 eV on average, and was usually too wide.", "The remaining notes are on the crystal's structure and ground state.", "r²SCAN can choose the wrong magnetic order, or give one to a crystal that really has none.", "r²SCAN puts the magnetic metals Cr, Fe and Co too low in energy beside many of their compounds, so this crystal's energy above the hull may be too high."], "caution": "Some of these results are doubtful; see the notes after them.", "structure": {"cell": {"a": 4.069, "c": 18.755}, "sites": [["Sr", "4e", 0, 0, 0.1746], ["Fe", "4c", 0, 0.5, 0], ["O", "2a", 0, 0, 0], ["Se", "4e", 0, 0, 0.4042], ["F", "4d", 0, 0.5, 0.25]], "relaxed_in": "r²SCAN", "starting_structure": "a calculated one from the Materials Project"}, "values": {"refractive_index_at_long_wavelengths": 2.12, "electronic_permittivity": 4.49, "refractive_index_at_589_nm": 2.19, "refractive_index_at_589_nm_by_polarisation": {"across c": 2.26, "along c": 2.06}, "birefringence_at_long_wavelengths": 0.159, "birefringence_at_589_nm": 0.203, "abbe_number": 18, "onset_of_direct_absorption_at_1_per_μm_eV": 3.3, "onset_above_band_gap_eV": 0.28, "onset_of_direct_absorption_at_10_per_μm_eV": 3.37, "direct_absorption_at_589_nm_per_μm": 0, "efficiency_of_an_ideal_solar_cell_0.5_μm_thick_by_direct_absorption_percent": 2.0}, "ground_state": {"method": "r²SCAN", "program": "dft", "energy_above_hull_meV_per_atom": 26, "magnetic_order": "antiferromagnetic"}, "notes_on_the_results": {"notes": ["Every transition is moved up by 2.45 eV, which makes the least direct gap 3.09 eV, as in HSE06. The band gap in HSE06 is 3.02 eV, and without phonons nothing is absorbed between the two.", "The transition across r²SCAN's least direct gap is forbidden or nearly so: its Kane energy 2|p|²/m is under 0.01 eV. The first transition at that point whose mean Kane energy is 1 eV or more lies 2.94 eV higher.", "Some polarisation reaches 1 per μm at 3.30 eV, and at 3.93 eV all of them do, a spread of 0.63 eV. By axis, it is first reached at 3.30 eV across c and 3.93 eV along c. In between, the strongest absorption falls back to 1.1 per μm, at 3.61 eV.", "Up to 10 eV, the mean ε₂, smoothed, has 7 peaks, of which the lowest in energy and the most prominent are 1.0 at 3.4 eV, 2.5 at 4.6 eV, 5.3 at 7.3 eV and 6.3 at 8.8 eV.", "Sunlight (AM1.5G) offers 1.7 mA/cm² above the band gap of 3.02 eV, of which a film 500 nm thick on a mirror, with no reflection at its front, absorbs 0.8 by direct transitions. With only the radiative loss of a perfect absorber with that gap, a film's efficiency would be 2.0%. That is as uncertain as the absorption near the edge.", "The shift exceeds the gap that it corrects, so the strength of the absorption near the edge is uncertain. Where that absorption is strong, the index is uncertain too, even at long wavelengths. In a magnet one shift for all transitions is crude, and those within an ion's own shell, which colour many such crystals, are missing.", "The remaining notes are on the crystal's structure and ground state.", "Without a U, the gap in r²SCAN of a compound with moments on an open d shell can be several times too narrow."]}, "run_times": {"this_property": ["HSE06 single point with band energies (36 atoms, 12 k-points, bands at 4 k-points, spin-polarised): 66 s on 32 vCPUs (AMD EPYC).", "r²SCAN single point with independent-particle optics, 2 runs (36 atoms, 98 k-points, spin-polarised): 1.8 min (1 k-point for the optics, 128 empty bands) and 73 min (204 empty bands) on 16 vCPUs (AMD EPYC).", "Together these used 21 vCPU-hours."]}}